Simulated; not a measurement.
{"step": "CH3CH(CH3)O* → CH3C(CH3)O* + H*", "face": "Mo(110)", "about": "Part of a network of reactions for the thermal atomic layer deposition of Mo on itself. The slab was cut from the crystal at rev-vdW-DF2's lattice (a = 3.149 Å), and is 6.7 Å thick, with its lowest 50% of atoms held. In rev-vdW-DF2's tests of this slab with Cl, CO and an adatom, a finer k-mesh than the energies' moved an energy of adsorption by up to 0.03 eV (1.5%), a wider cell (where the site was the same) by 0.02 eV (0.8%), and more held layers by 0.02 eV (0.9%), where the percentages are of those energies' mean size. ", "method": "Plane-wave PAW DFT in our DFT code. rev-vdW-DF2 made the structures and vibrations, from starts that learned potentials proposed, and r²SCAN+rVV10, optB88-vdW and RPBE are single points on those structures. optB88-vdW is close kin to rev-vdW-DF2, so their agreement shows little, and RPBE has no dispersion, so it binds large fragments too weakly. A star marks what is adsorbed. Each fragment is alone in its cell on a clean face, where a film that grows is crowded and rough. Energies are electronic, with no zero-point energy unless they say so. The slab is Mo64, with its lowest 32 atoms held, in a cell of 1.12 nm² by 25 Å, with a dipole correction. Its k-mesh is 2×2 shifted for structures and 3×3 for energies, which are extrapolated from a Gaussian smearing of 0.2 eV. Each energy had a search for lower electronic states. rev-vdW-DF2's also tested for a magnet, and the other methods have spin only where it found one. Wavenumbers are with the slab held still, so by the reduced mass the stretch of a bond to one of its atoms is too low, by up to about half where that atom is much the lighter. Reactants and products are each at their lowest found, and apart, from runs that aren't among those timed here. Atoms count as bonded within 1.22 times the sum of their covalent radii plus 0.1 Å, and hollows of different stacking aren't told apart.", "search": "The learned potential PET-MAD began 18 scans and 40 guesses with the bonds half made, and refined the lowest, which it also tried at 24 other places. Another learned potential climbed from 32 copies of the lowest tops. DFT tried 3 of the lowest paths, and a lower one may exist. Moves between sites and conformers are taken to be faster than the step. One calculator jumped between all these structures, which is the likely cause of any warning on its trajectory's energy.", "known_errors": ["Against 15 barriers of small molecules on Ru, Rh, Ir and NiAl, derived from measurements (three are those of functionals that match molecular beams, one of them RPBE), the mean absolute error was 0.41 eV (46% of the mean size) in rev-vdW-DF2, 0.50 (55%) in r²SCAN+rVV10, 0.35 (39%) in optB88-vdW and 0.16 (18%) in RPBE. On average rev-vdW-DF2 put the 7 from the gas 0.56 eV (77%) too low, the 5 splittings on the surface 0.29 eV (31%) too low and the 3 recombinations 0.28 eV (22%) too high. In rev-vdW-DF2, 29 differences between them of over 0.2 eV (0.87 on average) were 58% off, and 86% had the right sign. So rev-vdW-DF2 missed our pass mark (0.2 eV and 25%, with differences under 50% off and 85% right in sign). RPBE met it. Trends between faces are barely tested. No measured case had a halogen, a precursor or a large ligand, or was on Mo or a silicide.", "A random 162 steps were searched again on PET-MAD alone, about three times as hard and from another seed. In rev-vdW-DF2 its top was over 0.1 eV lower (about 14% of a typical barrier) in 24, and that much higher in 11. Only 10 of the lower ones were converged saddles that lead to the products, and those were at most 0.5 eV lower.", "As a test of the program alone, VASP made r²SCAN+rVV10 single points on the same structures for 1099 steps of smaller fragments without spin. Its barriers differed from our DFT code's by a mean 0.004 eV (0.6% of their mean size), and by at most 0.03."], "outcome": "The top is a saddle that was converged on DFT's forces, with a negative curvature along its mode. DFT relaxations from its two sides gave the structures before and after it. Those could stop at 0.05 eV/Å, so either may be a shelf and no true minimum.", "top_above_the_reactants_eV": {"rev-vdW-DF2": 0.81, "r²SCAN+rVV10": 0.83, "optB88-vdW": 0.9, "RPBE": 0.97, "range": "0.16 eV, 18% of their mean size (0.09 eV without RPBE)"}, "reaction_energy_eV": {"rev-vdW-DF2": 0.02, "r²SCAN+rVV10": -0.02, "optB88-vdW": 0.09, "RPBE": 0.21, "range": "0.23 eV, of values near zero (0.11 eV without RPBE)", "signs": "too near zero to tell"}, "rates": {"about": "By transition-state theory, at kT/h over the highest in free energy of the top and the two sides, with no tunnelling, diffusion or count of equivalent paths. Where two fragments meet, a constant is per site, and is to be multiplied by both coverages. The adsorbate's atoms vibrate harmonically on a rigid slab, with imaginary modes and those under 50 cm⁻¹ raised to that, which understates the entropy of what is loosely bound.", "°C": [200, 300, 400], "forward": {"rev-vdW-DF2_zero_point_change_to_the_top_eV": -0.2, "rev-vdW-DF2_prefactor_over_the_top_at_300_°C_per_s": "3.0e+12", "log10_rate_constant_per_s": {"rev-vdW-DF2": [5.9, 7.1, 8.0], "r²SCAN+rVV10": [5.6, 6.9, 7.8], "optB88-vdW": [4.9, 6.3, 7.3], "RPBE": [4.2, 5.7, 6.8], "range": [1.7, 1.4, 1.2], "range_without_RPBE": [1.0, 0.8, 0.7]}}, "backward": {"rev-vdW-DF2_zero_point_change_to_the_top_eV": 0.0, "rev-vdW-DF2_prefactor_over_the_top_at_300_°C_per_s": "1.1e+13", "log10_rate_constant_per_s": {"rev-vdW-DF2": [4.6, 6.1, 7.2], "r²SCAN+rVV10": [3.9, 5.5, 6.7], "optB88-vdW": [4.3, 5.8, 6.9], "RPBE": [4.9, 6.4, 7.4], "range": [1.0, 0.9, 0.7], "range_without_RPBE": [0.7, 0.6, 0.5]}}}, "in_rev-vdW-DF2": {"apart": {"CH3CH(CH3)O*": "O to 3 Mo", "CH3C(CH3)O*": "C to 1 Mo; O to 3 Mo", "H*": "H to 3 Mo"}, "along_the_path": {"before": {"eV_against_the_top_on_the_structures_mesh": -0.79, "parting_C5–H6_Å": 1.1, "bonded": "O to 3 Mo"}, "top": {"eV_against_the_top_on_the_structures_mesh": 0.0, "parting_C5–H6_Å": 1.57, "bonded": "C to 1 Mo; H to 1 Mo; O to 3 Mo"}, "after": {"eV_against_the_top_on_the_structures_mesh": -0.73, "parting_C5–H6_Å": 2.69, "bonded": "C to 1 Mo; H to 3 Mo; O to 3 Mo"}}, "at_the_top": {"bonds_to_the_slab_Å": {"C5–Mo(s)": [2.35], "H6–Mo(s)": [1.81], "O11–Mo(s)": [2.18, 2.21, 2.25]}, "own_bonds_Å": {"C1–C5": 1.51, "C5–C7": 1.51, "C5–O11": 1.42}, "bader_charge_e": -0.81, "bader_charges_e": {"C1": 0.02, "C5": 0.34, "C7": 0.02, "O11": -1.12}, "work_function_eV": {"clean": 4.84, "with_it": 4.1}, "d_band_centre_of_the_bonded_atoms_when_clean_eV": -0.21, "largest_move_of_a_slab_atom_Å": 0.13, "wavenumbers_cm-1": "968i 79 118 126 192 225 233 244 307 405 487 498 585 743 911 912 969 1055 1142 1183 1345 1359 1386 1407 1415 1425 1722 2838 2906 2959 2967 3017 3023", "structure_Å": "C1 0.00 0.00 3.19; H2 0.09 0.70 4.05; H3 -0.13 -1.02 3.59; H4 -0.90 0.27 2.62; C5 1.24 0.07 2.34; H6 1.46 -1.31 1.63; C7 2.53 -0.03 3.12; H8 2.63 0.83 3.79; H9 2.55 -0.96 3.71; H10 3.42 -0.04 2.45; O11 1.26 1.20 1.48; Mo(s) 0.90 -0.54 0.10; Mo(s) -0.11 2.10 0.05; Mo(s) 2.76 2.01 0.07"}}, "run_times": ["a search for a fragment's poses with the learned potential PET-MAD (75 atoms): 384 s on 16 vCPUs (AMD EPYC).", "a search for a step's saddles with the learned potential PET-MAD (75 atoms): 812 s on 16 vCPUs (AMD EPYC).", "rev-vdW-DF2 search for a saddle and its ends in our DFT code, with the learned potential PET-MAD choosing the steps (75 atoms): 871 s on 16 vCPUs (AMD EPYC).", "rev-vdW-DF2 relaxation of a slab in our DFT code (64 atoms): 29 s on 16 vCPUs (AMD EPYC).", "rev-vdW-DF2 single point on a slab in our DFT code, with a search for lower electronic states, 3 runs (64 to 75 atoms): 20 to 389 s each on 16 vCPUs (AMD EPYC).", "r²SCAN+rVV10 single point on a slab in our DFT code, with a search for lower electronic states, 2 runs (64 to 75 atoms): 166 to 210 s each on 16 vCPUs (AMD EPYC).", "optB88-vdW single point on a slab in our DFT code, with a search for lower electronic states, 2 runs (64 to 75 atoms): 41 to 76 s each on 16 vCPUs (AMD EPYC).", "RPBE single point on a slab in our DFT code, with a search for lower electronic states, 2 runs (64 to 75 atoms): 45 to 63 s each on 16 vCPUs (AMD EPYC).", "searches for saddles and their ends with a learned potential, and not DFT (75 atoms): 7 s on one shared H100.", "rev-vdW-DF2 force constants of an adsorbate by finite differences in our DFT code, 2 runs (75 atoms): 612 to 708 s each on 16 vCPUs (AMD EPYC)."]}